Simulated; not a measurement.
{"material": "amorphous SiO₂/largely crystalline HfO₂ with an oxide layer of Y, at 10.9×10¹⁴ cations/cm²", "family": "thinner and thicker dipole layers between amorphous silica and largely crystalline hafnia", "design": {"dopant": "Y", "codopant": null, "share": 50, "cations": 12}, "added_cations_1e14_per_cm2": {"Y": 10.88}, "method": "Learned potentials made this structure. NEP89 quenched the two films, and PET-MAD relaxed them, and then, with every mass set to 25 u, melted the middle of the stack at 5000 K, held it at 3200 K for 4.5 ps, cooled it to 1400 K in 9 ps and then to 100 K, and relaxed it. r²SCAN at 500 eV (PAW, Γ point, dipole correction) then relaxed it for up to 12 steps, towards 0.12 eV/Å. Atoms tagged 0 stayed where the potentials put them, and those tagged 2 moved as one body. The undoped stacks' and crystalline oxides' values were calculated beforehand in the DFT code, with the same PAW files. A threshold shift is the vacuum step of a blank, which is the same stack with a layer of HfO₂, less this stack's. The blank's layer has as many cations as this one. What HSE06 adds to the blank is taken from a blank with eight. No cell was tested for whether bonds still join the silica to the hafnia.", "check_against_measurements": "At this dose the method failed its check. With La, Al and Y, mean shifts from the blank were 0.37 V off, where predicting no shift gives 0.29, though the three came out in the measured order. From the stack with no layer, which wasn't the check's zero, they were 0.20 V off. The measured values were interpolated or scaled from other doses, and the other elements and quantities are unchecked at this one. Measured with Y alone, in other stacks: −0.14 V for 0.1 nm of its oxide, and −0.22 V for 0.7 nm (Zheng et al., IEEE Transactions on Electron Devices, 2022).", "limits": "There is no silicon channel, gate metal or fixed charge, and the layer was put at the interface by hand. The potentials have no explicit long-range electrostatics. PET-MAD's energies favour large dipoles more than r²SCAN's do, so it probably exaggerates differences between layers. The slab's free faces can set its gap. The melt's height is fixed by an assumed volume for each oxide, which the added thickness mostly repeats.", "note": "This is one small glass. Its step scatters from glass to glass by 0.6 to 1.2 V, depending on the layer, so only the mean of many is a prediction. A state's shares are as the DFT code divides it among the atoms, and another division would give other shares.", "zero_of_the_shifts": "The blank only adds HfO₂ to HfO₂, which should shift nothing, yet its vacuum step lies 0.41 ± 0.05 V from that of the stack with no layer, for an unknown cause. So the zero of these shifts is unsure by about that much, and those from the blank were mostly more negative than the measured ones.", "threshold_shift_of_all_cells_V": {"mean": -0.667, "standard_error": 0.079, "cells": 128, "mean_from_the_stack_with_no_layer": -0.257}, "r2SCAN": {"vacuum_step_hafnia_less_silica_eV": 0.273, "slab_gap_eV": 3.562, "highest_filled_state_shares": {"O": 0.95, "Si": 0.0, "Hf": 0.05, "Y": 0.0}, "lowest_empty_state_shares": {"O": 0.65, "Si": 0.34, "Hf": 0.0, "Y": 0.01}, "threshold_shift_V": -2.143, "largest_force_left_eV_per_angstrom": 0.107, "dopants": {"Y": {"effective_coordination_number": 5.32, "oxygen_bond_angstrom": 2.249, "share_of_its_oxygens_on_Si": 0.5, "share_of_its_oxygens_on_Hf": 0.42}}, "Si_O_Si_bridges": 38, "oxygens_on_one_Si": 18, "O_O_bonds": 0}, "structure_from_the_learned_potentials": {"cell_angstrom": [10.5, 10.5, 30.0], "elements": "O Si Si O Si Si O O O O O O O O Si Si O Si O O Si O Si O O O O O O O O O Si Si Si Si O Si O O O O O O O O O Si Si Si O O Si O Si Si Si O O Si O Si O O O O O O O O Si O O O O Hf O Hf Hf O O Hf O O Hf O O O O O O O O O Hf O O O O Hf Hf O Hf Hf Hf O O Hf O Hf O O Hf Hf Hf O Hf O Hf Hf O Hf O O O O O O O O O O O O Hf O O Hf O O Hf Hf O O O O Y Y O Y O Y O Y O O O Y O Y Y Y O O O O O Y Y Y O O O O", "tags": "001111010100100111101010100001111000001110011111100001000101111000001001212112212111211222221112121212211222212222211212111111122121111222211212111111111111111111111111111111", "positions_angstrom": [[3.792, 8.636, 7.419], [7.759, 6.128, 5.686], [8.581, 1.124, 8.432], [8.866, 9.365, 14.273], [10.264, 8.926, 8.566], [1.974, 7.215, 12.775], [2.529, 9.743, 5.49], [4.241, 5.061, 9.673], [0.84, 8.974, 7.293], [9.649, 7.418, 8.738], [9.82, 1.981, 7.821], [0.315, 0.647, 5.801], [2.7, 8.157, 13.875], [5.934, 2.507, 5.395], [5.158, 8.145, 8.16], [8.963, 0.444, 14.412], [2.321, 2.212, 14.017], [3.125, 1.107, 8.852], [6.799, 6.552, 13.982], [5.305, 6.587, 7.778], [1.862, 9.548, 10.833], [7.894, 6.068, 7.297], [4.605, 4.112, 11.006], [7.062, 10.428, 5.35], [3.408, 3.383, 11.794], [6.581, 5.103, 5.238], [7.075, 1.338, 7.548], [5.059, 8.904, 5.112], [7.426, 7.683, 5.277], [5.17, 8.396, 9.751], [4.598, 9.784, 12.129], [5.953, 0.334, 10.047], [8.651, 3.511, 10.382], [0.003, 4.905, 5.825], [1.467, 10.311, 6.574], [2.9, 5.617, 5.619], [6.392, 8.9, 7.417], [5.436, 4.038, 5.703], [5.301, 4.819, 12.384], [1.992, 8.043, 11.333], [10.01, 2.977, 11.037], [0.161, 3.307, 5.671], [8.515, 2.015, 5.499], [7.631, 3.849, 11.525], [0.606, 9.544, 9.807], [7.93, 2.063, 9.618], [2.457, 2.1, 9.839], [0.313, 5.686, 14.516], [5.853, 1.711, 9.21], [7.073, 1.446, 5.929], [10.377, 5.223, 7.424], [4.625, 1.343, 8.127], [3.629, 8.592, 5.783], [8.789, 4.794, 9.394], [6.535, 8.962, 5.778], [9.963, 1.967, 6.201], [4.356, 5.309, 8.042], [1.816, 0.117, 12.003], [9.2, 5.596, 5.104], [6.048, 5.162, 13.881], [3.267, 10.12, 9.841], [4.845, 9.751, 10.599], [9.016, 10.068, 8.458], [1.372, 5.433, 5.151], [4.016, 4.548, 5.032], [2.956, 5.472, 7.244], [5.168, 4.098, 7.318], [2.117, 0.875, 7.648], [10.455, 4.147, 14.057], [3.246, 7.139, 5.211], [9.157, 5.873, 8.276], [10.042, 1.345, 13.513], [4.331, 7.45, 24.968], [9.501, 0.849, 15.904], [0.833, 10.265, 24.923], [6.154, 10.413, 20.794], [4.352, 9.071, 21.24], [0.833, 3.645, 23.433], [4.333, 8.896, 23.446], [1.263, 1.233, 17.381], [6.085, 5.06, 22.952], [2.36, 5.12, 20.857], [9.72, 6.441, 19.022], [6.208, 3.932, 19.349], [4.332, 3.644, 23.436], [9.535, 3.772, 19.37], [4.182, 7.322, 17.354], [6.085, 10.31, 22.962], [0.832, 5.01, 24.908], [7.83, 10.264, 24.923], [7.835, 5.011, 24.908], [2.583, 5.058, 22.952], [7.805, 6.414, 20.649], [6.165, 8.936, 19.242], [2.656, 0.128, 20.791], [7.83, 2.206, 24.964], [2.935, 9.55, 19.031], [7.83, 7.451, 24.967], [4.44, 1.187, 21.095], [6.082, 6.306, 24.538], [7.896, 7.81, 18.924], [4.33, 2.204, 24.966], [0.833, 8.898, 23.449], [0.914, 2.554, 18.931], [7.823, 2.486, 19.352], [2.583, 2.53, 23.151], [9.583, 7.784, 23.157], [7.832, 8.897, 23.447], [9.581, 10.31, 22.967], [6.246, 5.186, 20.904], [6.082, 7.783, 23.156], [2.582, 10.311, 22.964], [9.582, 6.305, 24.538], [9.581, 1.063, 24.548], [2.582, 6.306, 24.538], [0.973, 9.139, 21.227], [9.533, 5.191, 20.821], [0.832, 2.206, 24.963], [9.558, 0.05, 20.832], [6.082, 1.059, 24.545], [2.388, 9.87, 15.819], [0.787, 7.76, 19.645], [4.866, 5.048, 15.061], [0.828, 1.138, 20.672], [0.795, 3.875, 21.315], [2.832, 1.557, 19.251], [6.049, 1.307, 19.136], [9.581, 2.531, 23.153], [4.336, 10.262, 24.92], [7.846, 3.862, 21.309], [4.333, 5.01, 24.909], [2.487, 3.978, 19.25], [5.232, 6.275, 19.593], [7.846, 1.175, 20.969], [4.282, 8.028, 19.303], [9.583, 5.058, 22.951], [6.08, 2.531, 23.152], [7.831, 3.646, 23.434], [2.583, 7.784, 23.156], [4.302, 4.104, 21.241], [4.458, 2.707, 19.566], [2.582, 1.061, 24.546], [7.815, 9.195, 21.344], [0.832, 7.451, 24.967], [7.309, 6.332, 17.506], [9.645, 6.157, 15.552], [6.285, 2.252, 15.883], [10.16, 10.028, 17.468], [9.443, 1.177, 18.943], [3.169, 4.341, 13.873], [2.658, 6.875, 19.811], [8.621, 3.084, 13.226], [8.317, 8.777, 17.206], [5.324, 5.328, 17.494], [0.428, 3.623, 17.181], [9.586, 9.04, 19.458], [7.589, 1.314, 14.242], [1.471, 2.266, 11.797], [0.431, 6.838, 13.338], [9.182, 4.875, 17.405], [0.654, 2.27, 15.484], [8.072, 7.676, 15.314], [4.704, 0.808, 15.488], [7.739, 3.123, 17.343], [4.601, 3.012, 17.476], [0.93, 8.148, 17.649], [2.626, 5.804, 12.484], [2.407, 7.701, 16.108], [3.338, 10.427, 13.923], [3.389, 0.587, 17.276], [5.49, 2.952, 10.148], [0.659, 6.357, 21.13], [1.779, 5.627, 15.239], [6.962, 3.899, 14.388]]}, "structure_after_r2SCAN": {"cell_angstrom": [10.5, 10.5, 30.0], "elements": "O Si Si O Si Si O O O O O O O O Si Si O Si O O Si O Si O O O O O O O O O Si Si Si Si O Si O O O O O O O O O Si Si Si O O Si O Si Si Si O O Si O Si O O O O O O O O Si O O O O Hf O Hf Hf O O Hf O O Hf O O O O O O O O O Hf O O O O Hf Hf O Hf Hf Hf O O Hf O Hf O O Hf Hf Hf O Hf O Hf Hf O Hf O O O O O O O O O O O O Hf O O Hf O O Hf Hf O O O O Y Y O Y O Y O Y O O O Y O Y Y Y O O O O O Y Y Y O O O O", "tags": "001111010100100111101010100001111000001110011111100001000101111000001001212112212111211222221112121212211222212222211212111111122121111222211212111111111111111111111111111111", "positions_angstrom": [[3.792, 8.636, 7.419], [7.759, 6.128, 5.686], [8.61, 1.11, 8.451], [9.052, 9.367, 13.644], [10.284, 8.915, 8.574], [2.284, 7.191, 12.486], [2.529, 9.743, 5.49], [4.238, 5.051, 9.641], [0.84, 8.974, 7.293], [9.658, 7.415, 8.734], [9.82, 1.981, 7.821], [0.315, 0.647, 5.801], [2.978, 8.153, 13.577], [5.934, 2.507, 5.395], [5.158, 8.145, 8.16], [9.254, 0.404, 13.999], [2.641, 2.1, 13.945], [3.14, 1.144, 8.833], [7.106, 6.461, 13.632], [5.305, 6.587, 7.778], [1.971, 9.56, 10.729], [7.894, 6.068, 7.297], [4.674, 4.084, 10.923], [7.062, 10.428, 5.35], [3.544, 3.285, 11.726], [6.581, 5.103, 5.238], [7.075, 1.338, 7.548], [5.059, 8.904, 5.112], [7.426, 7.683, 5.277], [5.208, 8.376, 9.738], [4.814, 9.818, 12.045], [6.058, 0.319, 9.923], [8.719, 3.492, 10.335], [0.003, 4.905, 5.825], [1.467, 10.311, 6.574], [2.9, 5.617, 5.619], [6.392, 8.9, 7.417], [5.436, 4.038, 5.703], [5.45, 4.776, 12.221], [2.267, 8.037, 11.064], [10.134, 2.993, 10.826], [0.161, 3.307, 5.671], [8.515, 2.015, 5.499], [7.772, 3.812, 11.545], [0.646, 9.548, 9.789], [7.963, 2.065, 9.598], [2.45, 2.148, 9.779], [0.64, 5.618, 14.077], [5.91, 1.712, 9.124], [7.073, 1.446, 5.929], [10.377, 5.223, 7.424], [4.625, 1.343, 8.127], [3.629, 8.592, 5.783], [8.731, 4.798, 9.365], [6.535, 8.962, 5.778], [9.963, 1.967, 6.201], [4.356, 5.309, 8.042], [1.934, 0.102, 11.912], [9.2, 5.596, 5.104], [6.202, 5.162, 13.675], [3.36, 10.169, 9.776], [4.953, 9.773, 10.516], [9.033, 10.056, 8.454], [1.372, 5.433, 5.151], [4.016, 4.548, 5.032], [2.956, 5.472, 7.244], [5.168, 4.098, 7.318], [2.117, 0.875, 7.648], [11.058, 4.063, 13.517], [3.246, 7.139, 5.211], [9.157, 5.873, 8.276], [10.28, 1.438, 13.187], [4.821, 7.365, 24.49], [9.906, 0.579, 15.482], [1.323, 10.179, 24.445], [6.631, 10.335, 20.334], [4.852, 9.012, 20.785], [1.323, 3.559, 22.955], [4.823, 8.811, 22.968], [1.598, 1.242, 17.119], [6.575, 4.974, 22.473], [2.893, 5.096, 20.39], [10.177, 6.325, 18.596], [6.69, 3.881, 18.851], [4.822, 3.558, 22.957], [9.989, 3.66, 18.941], [4.657, 7.305, 16.969], [6.575, 10.224, 22.483], [1.322, 4.924, 24.43], [8.32, 10.178, 24.444], [8.325, 4.926, 24.43], [3.073, 4.973, 22.474], [8.271, 6.335, 20.176], [6.658, 8.872, 18.763], [3.091, 0.097, 20.36], [8.32, 2.121, 24.486], [3.41, 9.549, 18.604], [8.32, 7.365, 24.489], [4.947, 1.114, 20.622], [6.572, 6.221, 24.06], [8.376, 7.739, 18.477], [4.82, 2.119, 24.488], [1.323, 8.812, 22.97], [1.423, 2.674, 18.615], [8.319, 2.363, 18.908], [3.073, 2.444, 22.673], [10.073, 7.698, 22.678], [8.322, 8.812, 22.969], [10.071, 10.224, 22.488], [6.726, 5.107, 20.436], [6.572, 7.698, 22.677], [3.072, 10.225, 22.486], [10.072, 6.219, 24.06], [10.071, 0.977, 24.069], [3.072, 6.22, 24.06], [1.458, 9.086, 20.774], [9.991, 5.109, 20.365], [1.322, 2.121, 24.485], [9.984, -0.039, 20.356], [6.572, 0.973, 24.067], [2.521, 9.828, 15.591], [1.235, 7.65, 19.261], [4.993, 5.297, 14.799], [1.24, 1.069, 20.176], [1.341, 3.766, 20.751], [3.274, 1.604, 18.904], [6.525, 1.233, 18.616], [10.071, 2.446, 22.674], [4.826, 10.177, 24.442], [8.321, 3.79, 20.842], [4.823, 4.924, 24.43], [3.002, 4.057, 18.718], [5.636, 6.216, 19.212], [8.27, 1.113, 20.571], [4.764, 8.001, 18.892], [10.073, 4.973, 22.473], [6.57, 2.445, 22.674], [8.321, 3.56, 22.956], [3.073, 7.699, 22.678], [4.792, 4.002, 20.774], [4.989, 2.625, 19.138], [3.072, 0.975, 24.068], [8.29, 9.099, 20.844], [1.322, 7.365, 24.489], [7.706, 6.25, 17.113], [9.791, 5.838, 14.958], [6.621, 2.031, 15.712], [10.738, 9.881, 17.046], [9.742, 0.97, 18.497], [3.362, 4.29, 13.731], [3.142, 6.889, 19.456], [8.843, 3.236, 13.222], [8.898, 8.583, 16.712], [5.719, 5.303, 17.087], [0.889, 3.667, 16.791], [10.07, 8.917, 19.016], [7.911, 1.339, 13.98], [1.51, 2.297, 11.764], [0.711, 6.839, 12.976], [9.563, 4.827, 17.007], [0.929, 2.17, 15.265], [8.459, 7.65, 14.802], [5.055, 0.565, 15.238], [8.288, 2.983, 16.882], [5.005, 2.925, 17.029], [1.412, 7.955, 17.281], [2.935, 5.772, 12.248], [2.876, 7.62, 15.765], [3.537, 10.438, 13.73], [3.695, 0.569, 16.943], [5.584, 2.975, 10.033], [1.134, 6.244, 20.712], [2.012, 5.689, 14.943], [6.991, 3.851, 14.291]]}, "run_times": ["melt and quench of 2 cells with the learned potential PET-MAD, 64 runs (174 atoms): 2,222 to 5,512 s each on 4 vCPUs (AMD EPYC, Intel Xeon).", "r²SCAN relaxation, 128 runs (174 atoms): 111 to 937 s each on 16 vCPUs (AMD EPYC, Intel Xeon).", "HSE06 single point, 4 runs (174 atoms): 446 to 554 s each on 16 vCPUs (AMD EPYC)."]}